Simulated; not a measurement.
{"formula": "Hf5ZrRu4", "space_group": "P4/mmm", "property": "orbital make-up of the electronic states", "method": {"name": "r²SCAN, with Löwdin's projections of the states", "program": "our DFT code", "known_error": "In our tests on 61 crystals, our DFT code and VASP agreed within 0.05 eV on a centre and 1 point on a share nine times in ten, but another choice of orbitals often changes a share by 10 to 60% of itself, and typically moves a centre by 0.1 eV, or by 0.3 for an early metal's d and 0.7 for a metal's p."}, "notes": ["Our DFT code projects the states on free atoms' orbitals, made orthogonal by Löwdin's method, and our own script averages over energy, so counts and shares are approximate.", "A shell's centre is the mean energy of the middle 80% of its filled states, over all its element's atoms, and its marks are the means around their 10% and 90% points. Its count includes its share of the bonds, so a formally empty shell has one too.", "Energies are from the Fermi level, and states are counted down to −12 eV, or −17 for Hf 5d and Zr 4d. A shell may have gaps between its marks, so its centre is a mean and needn't be a level. Weight in a distant band can pull a mark far out, and the centre too.", "Densities of states are of both spins, and are converged to about 5%, except beside narrow peaks and in dips. Those at the Fermi level are averaged over about 0.1 eV, so beside a steep edge they take in its tail.", "The rest of the states lies in shells that aren't named, such as most elements' outer s, or in no orbital, as between the atoms. Most metals' empty p shells aren't projected on, so their neighbours' counts and shares take in part of that weight.", "These states are calculated without spin–orbit coupling, which would split Hf 5d."], "structure": {"cell": {"a": 3.234, "c": 17.154}, "sites": [["Hf", "1a", 0, 0, 0], ["Hf", "2g", 0, 0, 0.1886], ["Hf", "2g", 0, 0, 0.3764], ["Zr", "1d", 0.5, 0.5, 0.5], ["Ru", "2h", 0.5, 0.5, 0.0941], ["Ru", "2h", 0.5, 0.5, 0.2822]], "relaxed_in": "r²SCAN", "starting_structure": "a calculated one from the Alexandria database"}, "values": {"filled_shells": {"Hf 5d": {"electrons_per_atom": 2.9, "centre_eV": -2.65, "lower_mark_eV": -4.5, "upper_mark_eV": -0.6}, "Zr 4d": {"electrons_per_atom": 3.2, "centre_eV": -1.21, "lower_mark_eV": -3.0, "upper_mark_eV": -0.2}, "Ru 4d": {"electrons_per_atom": 7.4, "centre_eV": -2.8, "lower_mark_eV": -4.4, "upper_mark_eV": -1.5}}, "states_at_the_fermi_level_per_eV_per_atom": 0.38, "mean_states_per_eV_per_atom_in_ranges_from_the_fermi_level": {"−1.5 to 0 eV": 0.66, "−0.3 to 0 eV": 0.56, "0 to 0.3 eV": 0.31, "0 to 1.5 eV": 0.72}, "shares_at_the_fermi_level_percent": {"Hf 5d": 45, "Zr 4d": 21, "Ru 4d": 15, "the rest": 19}, "states_at_the_fermi_level_per_eV_per_atom_of_its_element": {"Hf 5d": 0.34, "Zr 4d": 0.79, "Ru 4d": 0.14}}, "ground_state": {"method": "r²SCAN", "program": "our DFT code", "energy_above_hull_meV_per_atom": 23, "magnetic_order": "none"}, "notes_on_the_results": {"notes": ["Within 1.5 eV of the Fermi level the density of states, per eV and atom and averaged over about 0.1 eV, is highest (1.27) at −1.40 eV. Within 1.5 eV of the Fermi level it is lowest (0.30) at +0.15 eV."]}, "run_times": {"this_property": ["Our DFT code, r²SCAN single point with density of states (10 atoms, 363 k-points, 1,600-point k-mesh for the density of states): 28 s on 16 vCPUs (AMD EPYC)."]}}